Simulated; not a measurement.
{"material": "amorphous La₀.₆Zr₀.₄O₁.₇ on Si", "family": "amorphous insulators on silicon, germanium and other cubic channels", "design": {"channel": "Si", "host": "La", "guest": "Zr", "share": 0.4, "nitrogen": 0}, "what": "one periodic stack of amorphous La₀.₆Zr₀.₄O₁.₇ and Si(001), with two interfaces", "formula": "La24Zr16O84Si88", "method": "A stack is periodic, with two abrupt interfaces on Si(001), and has no native oxide, interlayer, hydrogen or fixed charge. The insulator has just enough extra anions to take the electrons of the faces' cut bonds. The insulator was melted and quenched between the faces by the learned potential PET-MAD, with every mass set to 25 u, under restraints that keep the channel whole, its back bonds free of anions, the anions apart and the film unpolarised. Then r²SCAN relaxed it for up to about eight steps at one k-point, with the channel's inner planes held, and lined up the two sides by the potentials at their atoms. The insulator's edges are medians over 6 cells of the glass alone, which PET-MAD quenched and r²SCAN relaxed. They are from PBE0 with 1/ε∞ of exact exchange, in one snapshot of PET-MAD's zero-point and 300 K vibrations. The channel's edges are HSE06's at r²SCAN's lattice, with the valence edge raised as spin–orbit coupling raises r²SCAN's. The code is our DFT code, but for the channel's lattice and spin–orbit shift and the glass's ε∞, which are VASP's.", "check_against_measurements": {"summary": "This method failed its check, against internal photoemission from one group on 12 channels and photoemission from seven groups on silicon. Between channels, a change in the insulator's conduction edge over the channel's valence edge was 0.68 eV off (root mean square), where 0.5 was allowed and predicting no change gives 0.70. A change of insulator was 0.69 eV off for electrons, against 0.64, and 0.87 for holes, against 0.92. Without silica, both were about twice as far off as predicting no change. Against internal photoemission, the conduction edges of insulators other than silica lay 0.5 eV too low on silicon, on average, and 0.5 eV too high on germanium. Barriers for holes were 0.7 eV too high on average, and Al₂O₃'s and HfO₂'s on silicon 0.9 to 2.3 eV too high. Nine of the alloy channels weren't compared, SiGe among them. The channel's gap, which the barrier for electrons subtracts, is unchecked, as are the density, the permittivity and the bonds.", "properties": {}}, "caveats": ["The potential feels no long-range field, and it sets where the ions near the interface end up, and so the interface's dipole. Melting eight pairs again in r²SCAN moved their mean barriers by up to 0.7 eV, and the standard errors leave that out.", "A stack has a gap if r²SCAN gives it over 0.3 eV at its one k-point. The others are averaged in, and the mean is unsound if they are the majority.", "By our own rule, a cell is partly crystallised if its cations' strongest Bragg peak is over half a perfect crystal's. Glassy ones have 0.15 to 0.4 of it, and some lie between.", "The hybrid's gaps of these glasses can miss those of real films by about 2 eV either way. Silica's is 9.9 eV against a measured 8.9 (Afanas'ev and Stesmans, 2000)."], "against_photoemission": "This very pair wasn't compared. In the check's AlLaO₃ on Si, the insulator's conduction edge over the channel's valence edge is within 0.1 eV of one group's measured value, and the barrier for holes is 0.36 eV above what follows from that group's gap of the insulator. In the check's LaLuO₃ on Si, the insulator's conduction edge over the channel's valence edge is 0.12 eV below one group's measured value, and the barrier for holes is 0.21 eV above what follows from that group's gap of the insulator. In the check's LaScO₃ on Si, the insulator's conduction edge over the channel's valence edge is 0.18 eV below one group's measured value, and the barrier for holes is within 0.1 eV of what follows from that group's gap of the insulator. This design may miss by another amount.", "this_stack": {"electron_barrier_ev": 1.551, "hole_barrier_ev": 2.884, "r2scan_gap_at_one_k_point_ev": 1.247}, "mean_of_all_stacks": {"electron_barrier_ev": 1.835, "hole_barrier_ev": 2.598, "percent_with_a_gap": 100.0}, "partly_crystallised": false, "strongest_bragg_peak_of_the_cations": 0.361, "mean_atom_of_the_channel_faces": {"bonds_to_insulator_anions": 2.062, "bonds_to_insulator_cations": 0.0, "bonds_along_the_face": 0.0, "share_with_under_four_bonds": 0.0}, "largest_force_left_ev_angstrom": 0.122, "quench_ps": 13.8, "structure_from_learned_potential": {"lattice_angstrom": [[10.88, 0.0, 0.0], [0.0, 10.88, 0.0], [0.0, 0.0, 31.286]], "sites_fractional": [["Si", 0.9773, 0.9766, 0.4347], ["Si", 0.2751, 0.2677, 0.4338], ["Si", 0.9947, 0.4571, 0.4416], ["Si", 0.268, 0.7622, 0.4343], ["Si", 0.4691, 0.9786, 0.4381], ["Si", 0.7782, 0.2496, 0.4327], ["Si", 0.4787, 0.4818, 0.4346], ["Si", 0.7695, 0.7634, 0.4348], ["Si", 0.1275, 0.3683, 0.3909], ["Si", 0.3776, 0.1224, 0.3916], ["Si", 0.1239, 0.8707, 0.3925], ["Si", 0.3763, 0.6234, 0.3904], ["Si", 0.6288, 0.3698, 0.3951], ["Si", 0.8805, 0.1166, 0.3878], ["Si", 0.6236, 0.8751, 0.3941], ["Si", 0.8841, 0.6134, 0.3979], ["Si", 0.0025, 0.2479, 0.3466], ["Si", 0.2467, 0.0002, 0.3486], ["Si", 0.9989, 0.7438, 0.3498], ["Si", 0.2481, 0.4999, 0.3477], ["Si", 0.5035, 0.2491, 0.3488], ["Si", 0.7452, 0.9972, 0.3476], ["Si", 0.502, 0.7503, 0.3483], ["Si", 0.7511, 0.4998, 0.3508], ["Si", 0.125, 0.125, 0.3043], ["Si", 0.375, 0.375, 0.3043], ["Si", 0.125, 0.625, 0.3043], ["Si", 0.375, 0.875, 0.3043], ["Si", 0.625, 0.125, 0.3043], ["Si", 0.875, 0.375, 0.3043], ["Si", 0.625, 0.625, 0.3043], ["Si", 0.875, 0.875, 0.3043], ["Si", 0.0, 0.0, 0.2608], ["Si", 0.25, 0.25, 0.2608], ["Si", 0.0, 0.5, 0.2608], ["Si", 0.25, 0.75, 0.2608], ["Si", 0.5, 0.0, 0.2608], ["Si", 0.75, 0.25, 0.2608], ["Si", 0.5, 0.5, 0.2608], ["Si", 0.75, 0.75, 0.2608], ["Si", 0.125, 0.375, 0.2173], ["Si", 0.375, 0.125, 0.2173], ["Si", 0.125, 0.875, 0.2173], ["Si", 0.375, 0.625, 0.2173], ["Si", 0.625, 0.375, 0.2173], ["Si", 0.875, 0.125, 0.2173], ["Si", 0.625, 0.875, 0.2173], ["Si", 0.875, 0.625, 0.2173], ["Si", 0.0, 0.25, 0.1739], ["Si", 0.25, 0.0, 0.1739], ["Si", 0.0, 0.75, 0.1739], ["Si", 0.25, 0.5, 0.1739], ["Si", 0.5, 0.25, 0.1739], ["Si", 0.75, 0.0, 0.1739], ["Si", 0.5, 0.75, 0.1739], ["Si", 0.75, 0.5, 0.1739], ["Si", 0.125, 0.125, 0.1304], ["Si", 0.375, 0.375, 0.1304], ["Si", 0.125, 0.625, 0.1304], ["Si", 0.375, 0.875, 0.1304], ["Si", 0.625, 0.125, 0.1304], ["Si", 0.875, 0.375, 0.1304], ["Si", 0.625, 0.625, 0.1304], ["Si", 0.875, 0.875, 0.1304], ["Si", 0.0009, 0.0003, 0.0851], ["Si", 0.2513, 0.2512, 0.0857], ["Si", 0.996, 0.5071, 0.0881], ["Si", 0.2476, 0.7531, 0.0865], ["Si", 0.5011, 0.9999, 0.0868], ["Si", 0.7537, 0.246, 0.0865], ["Si", 0.4994, 0.5004, 0.0857], ["Si", 0.747, 0.7535, 0.0855], ["Si", 0.1249, 0.3864, 0.0455], ["Si", 0.3791, 0.1238, 0.0425], ["Si", 0.1177, 0.8693, 0.0415], ["Si", 0.3788, 0.6338, 0.0423], ["Si", 0.6264, 0.3694, 0.0443], ["Si", 0.8807, 0.1277, 0.0391], ["Si", 0.6213, 0.8772, 0.0401], ["Si", 0.8781, 0.635, 0.0429], ["Si", 0.9845, 0.292, 0.0], ["Si", 0.2605, 0.9852, 0.0015], ["Si", 0.011, 0.7247, 0.9873], ["Si", 0.233, 0.5276, 0.0022], ["Si", 0.5303, 0.2223, 0.9988], ["Si", 0.7373, 0.0112, 0.9967], ["Si", 0.4705, 0.7817, 0.9947], ["Si", 0.7642, 0.4882, 0.0047], ["O", 0.8693, 0.8738, 0.4511], ["O", 0.8146, 0.1012, 0.6826], ["O", 0.6722, 0.4699, 0.5597], ["La", 0.4989, 0.7796, 0.62], ["O", 0.1704, 0.9736, 0.7883], ["O", 0.7166, 0.7646, 0.8725], ["Zr", 0.6204, 0.618, 0.5301], ["La", 0.502, 0.5105, 0.9279], ["O", 0.3241, 0.4052, 0.8743], ["La", 0.701, 0.948, 0.5146], ["Zr", 0.8379, 0.8025, 0.6017], ["O", 0.9227, 0.6451, 0.9502], ["La", 0.9136, 0.27, 0.8187], ["La", 0.0708, 0.6006, 0.6156], ["O", 0.1366, 0.6354, 0.9841], ["O", 0.8869, 0.8998, 0.73], ["O", 0.4823, 0.2777, 0.9529], ["La", 0.2661, 0.2618, 0.9274], ["Zr", 0.9789, 0.4471, 0.7134], ["Zr", 0.5595, 0.0981, 0.8018], ["O", 0.5039, 0.0343, 0.4847], ["O", 0.6463, 0.0048, 0.8495], ["O", 0.571, 0.075, 0.5703], ["La", 0.6961, 0.2656, 0.7204], ["O", 0.6808, 0.0253, 0.7602], ["La", 0.8237, 0.9108, 0.8082], ["O", 0.0671, 0.4562, 0.487], ["O", 0.245, 0.1306, 0.7156], ["O", 0.5803, 0.5927, 0.6542], ["O", 0.8885, 0.5951, 0.7424], ["O", 0.1761, 0.6147, 0.8294], ["Zr", 0.7132, 0.5988, 0.7003], ["O", 0.4952, 0.2176, 0.7505], ["La", 0.3522, 0.9348, 0.7185], ["O", 0.3734, 0.2178, 0.6187], ["O", 0.9097, 0.6615, 0.5714], ["O", 0.4951, 0.6186, 0.8626], ["O", 0.2244, 0.2429, 0.7973], ["O", 0.6319, 0.4797, 0.7409], ["O", 0.2077, 0.0622, 0.9613], ["O", 0.1074, 0.6026, 0.6961], ["O", 0.3144, 0.3761, 0.6862], ["O", 0.2111, 0.7033, 0.4772], ["O", 0.8698, 0.3862, 0.9863], ["O", 0.3499, 0.4467, 0.7757], ["Zr", 0.856, 0.7932, 0.91], ["Zr", 0.3294, 0.2766, 0.7399], ["La", 0.0054, 0.0616, 0.9255], ["O", 0.1621, 0.2659, 0.5666], ["O", 0.038, 0.8367, 0.6123], ["O", 0.8512, 0.2304, 0.8922], ["Zr", 0.9762, 0.5811, 0.8097], ["O", 0.82, 0.4892, 0.826], ["La", 0.0698, 0.8291, 0.5297], ["O", 0.3555, 0.9715, 0.6309], ["O", 0.1256, 0.8914, 0.6936], ["O", 0.1856, 0.9872, 0.5615], ["O", 0.8125, 0.4312, 0.6802], ["O", 0.9257, 0.9273, 0.8751], ["O", 0.0267, 0.7532, 0.7812], ["O", 0.2639, 0.4668, 0.6057], ["La", 0.8779, 0.2422, 0.6314], ["La", 0.596, 0.4679, 0.8159], ["O", 0.0865, 0.1302, 0.6406], ["O", 0.9642, 0.6746, 0.869], ["Zr", 0.2014, 0.797, 0.8049], ["O", 0.6433, 0.3995, 0.8873], ["O", 0.4116, 0.9861, 0.7943], ["O", 0.7051, 0.7299, 0.4805], ["O", 0.6651, 0.7752, 0.5631], ["La", 0.4896, 0.4302, 0.6123], ["O", 0.8761, 0.7055, 0.6643], ["Zr", 0.2685, 0.087, 0.8294], ["O", 0.0463, 0.3836, 0.6533], ["Zr", 0.5155, 0.1049, 0.631], ["O", 0.2275, 0.211, 0.4787], ["O", 0.7405, 0.1698, 0.4748], ["O", 0.8836, 0.3502, 0.4516], ["Zr", 0.221, 0.4275, 0.824], ["O", 0.7935, 0.946, 0.9537], ["O", 0.4499, 0.3264, 0.5443], ["La", 0.2814, 0.529, 0.5242], ["O", 0.0689, 0.4508, 0.7737], ["O", 0.5148, 0.5424, 0.4806], ["O", 0.2858, 0.4759, 0.9569], ["O", 0.0244, 0.03, 0.4799], ["O", 0.4304, 0.1499, 0.8568], ["Zr", 0.2054, 0.3014, 0.6289], ["O", 0.3641, 0.885, 0.9836], ["La", 0.3424, 0.1396, 0.5391], ["Zr", 0.1642, 0.9685, 0.6257], ["O", 0.6938, 0.882, 0.6382], ["O", 0.5069, 0.7324, 0.9471], ["O", 0.6643, 0.7663, 0.7224], ["O", 0.6237, 0.2563, 0.6407], ["O", 0.1817, 0.6731, 0.561], ["O", 0.544, 0.0212, 0.6878], ["O", 0.0526, 0.2679, 0.9546], ["O", 0.3688, 0.7529, 0.6746], ["La", 0.8569, 0.457, 0.9057], ["O", 0.8702, 0.926, 0.5549], ["O", 0.6754, 0.2553, 0.8114], ["O", 0.3694, 0.8684, 0.4481], ["O", 0.9325, 0.079, 0.7956], ["O", 0.0369, 0.8317, 0.9484], ["O", 0.9222, 0.2816, 0.7373], ["La", 0.1573, 0.6713, 0.9029], ["O", 0.4637, 0.6193, 0.5644], ["O", 0.8541, 0.2374, 0.5606], ["O", 0.2659, 0.8306, 0.8649], ["O", 0.6369, 0.1209, 0.9797], ["O", 0.3694, 0.3817, 0.4482], ["O", 0.0469, 0.4265, 0.8577], ["La", 0.6442, 0.1881, 0.8967], ["Zr", 0.7153, 0.9369, 0.7007], ["La", 0.6535, 0.2715, 0.5342], ["O", 0.319, 0.7508, 0.7618], ["La", 0.3285, 0.5885, 0.7129], ["O", 0.1572, 0.1336, 0.8774], ["Zr", 0.9971, 0.7563, 0.7121], ["La", 0.0276, 0.0765, 0.7283], ["O", 0.6987, 0.5298, 0.9606], ["La", 0.0199, 0.2317, 0.5127], ["La", 0.5104, 0.8171, 0.8742]]}, "structure_after_r2scan": {"lattice_angstrom": [[10.88, 0.0, 0.0], [0.0, 10.88, 0.0], [0.0, 0.0, 31.286]], "sites_fractional": [["Si", 0.9755, 0.9766, 0.4343], ["Si", 0.2709, 0.2694, 0.4333], ["Si", 0.9933, 0.4594, 0.4408], ["Si", 0.2675, 0.7643, 0.4343], ["Si", 0.468, 0.9811, 0.4372], ["Si", 0.7775, 0.2511, 0.4323], ["Si", 0.4768, 0.481, 0.4339], ["Si", 0.7663, 0.7652, 0.4345], ["Si", 0.1252, 0.3708, 0.3903], ["Si", 0.3748, 0.1239, 0.3913], ["Si", 0.1227, 0.871, 0.3924], ["Si", 0.3754, 0.6246, 0.3904], ["Si", 0.6271, 0.37, 0.3948], ["Si", 0.8797, 0.118, 0.3876], ["Si", 0.6223, 0.8768, 0.3936], ["Si", 0.8818, 0.6153, 0.398], ["Si", 0.0022, 0.2483, 0.3462], ["Si", 0.246, 0.9998, 0.3483], ["Si", 0.9983, 0.7442, 0.3495], ["Si", 0.2485, 0.5005, 0.3474], ["Si", 0.5023, 0.2486, 0.3485], ["Si", 0.7452, 0.9973, 0.3472], ["Si", 0.5014, 0.7505, 0.348], ["Si", 0.7509, 0.4996, 0.3505], ["Si", 0.125, 0.125, 0.3043], ["Si", 0.375, 0.375, 0.3043], ["Si", 0.125, 0.625, 0.3043], ["Si", 0.375, 0.875, 0.3043], ["Si", 0.625, 0.125, 0.3043], ["Si", 0.875, 0.375, 0.3043], ["Si", 0.625, 0.625, 0.3043], ["Si", 0.875, 0.875, 0.3043], ["Si", 0.0, 0.0, 0.2608], ["Si", 0.25, 0.25, 0.2608], ["Si", 0.0, 0.5, 0.2608], ["Si", 0.25, 0.75, 0.2608], ["Si", 0.5, 0.0, 0.2608], ["Si", 0.75, 0.25, 0.2608], ["Si", 0.5, 0.5, 0.2608], ["Si", 0.75, 0.75, 0.2608], ["Si", 0.125, 0.375, 0.2173], ["Si", 0.375, 0.125, 0.2173], ["Si", 0.125, 0.875, 0.2173], ["Si", 0.375, 0.625, 0.2173], ["Si", 0.625, 0.375, 0.2173], ["Si", 0.875, 0.125, 0.2173], ["Si", 0.625, 0.875, 0.2173], ["Si", 0.875, 0.625, 0.2173], ["Si", 0.0, 0.25, 0.1739], ["Si", 0.25, 0.0, 0.1739], ["Si", 0.0, 0.75, 0.1739], ["Si", 0.25, 0.5, 0.1739], ["Si", 0.5, 0.25, 0.1739], ["Si", 0.75, 0.0, 0.1739], ["Si", 0.5, 0.75, 0.1739], ["Si", 0.75, 0.5, 0.1739], ["Si", 0.125, 0.125, 0.1304], ["Si", 0.375, 0.375, 0.1304], ["Si", 0.125, 0.625, 0.1304], ["Si", 0.375, 0.875, 0.1304], ["Si", 0.625, 0.125, 0.1304], ["Si", 0.875, 0.375, 0.1304], ["Si", 0.625, 0.625, 0.1304], ["Si", 0.875, 0.875, 0.1304], ["Si", 0.0007, 0.0001, 0.0852], ["Si", 0.2511, 0.2516, 0.0861], ["Si", 0.9956, 0.5067, 0.0883], ["Si", 0.2465, 0.7537, 0.0866], ["Si", 0.5014, 0.9994, 0.0869], ["Si", 0.7533, 0.246, 0.0867], ["Si", 0.4989, 0.5004, 0.0859], ["Si", 0.7471, 0.7525, 0.0857], ["Si", 0.1243, 0.3855, 0.0458], ["Si", 0.3781, 0.1243, 0.0432], ["Si", 0.1164, 0.8696, 0.041], ["Si", 0.3775, 0.6333, 0.0427], ["Si", 0.6245, 0.3686, 0.0446], ["Si", 0.8798, 0.1275, 0.0392], ["Si", 0.6211, 0.8753, 0.0401], ["Si", 0.8757, 0.6326, 0.043], ["Si", 0.9832, 0.2918, 0.0004], ["Si", 0.2607, 0.9865, 0.0025], ["Si", 0.0089, 0.7271, 0.989], ["Si", 0.2301, 0.5286, 0.0028], ["Si", 0.5283, 0.2221, 0.9995], ["Si", 0.736, 0.0117, 0.9972], ["Si", 0.4682, 0.7812, 0.995], ["Si", 0.762, 0.4864, 0.005], ["O", 0.8666, 0.8749, 0.4506], ["O", 0.8081, 0.0997, 0.6827], ["O", 0.6672, 0.4692, 0.5588], ["La", 0.4927, 0.7771, 0.62], ["O", 0.1697, 0.9727, 0.7873], ["O", 0.7173, 0.767, 0.872], ["Zr", 0.6155, 0.618, 0.5298], ["La", 0.4977, 0.5113, 0.9274], ["O", 0.3154, 0.4092, 0.875], ["La", 0.6941, 0.9473, 0.5149], ["Zr", 0.8309, 0.8024, 0.6014], ["O", 0.9161, 0.6485, 0.9523], ["La", 0.9058, 0.269, 0.8183], ["La", 0.0617, 0.5996, 0.6153], ["O", 0.1334, 0.6342, 0.9844], ["O", 0.8817, 0.8997, 0.7301], ["O", 0.4783, 0.2764, 0.9536], ["La", 0.2631, 0.262, 0.9281], ["Zr", 0.972, 0.447, 0.7133], ["Zr", 0.5542, 0.0962, 0.8019], ["O", 0.5023, 0.0394, 0.4837], ["O", 0.6411, 0.0051, 0.8502], ["O", 0.5622, 0.0747, 0.5698], ["La", 0.6885, 0.2643, 0.7202], ["O", 0.6751, 0.0222, 0.7606], ["La", 0.8218, 0.9103, 0.8089], ["O", 0.0651, 0.4595, 0.4863], ["O", 0.2399, 0.1297, 0.715], ["O", 0.575, 0.5911, 0.6533], ["O", 0.8828, 0.5955, 0.7419], ["O", 0.1698, 0.6131, 0.8292], ["Zr", 0.7059, 0.5971, 0.6996], ["O", 0.4883, 0.217, 0.7514], ["La", 0.3444, 0.9319, 0.7188], ["O", 0.3651, 0.2144, 0.618], ["O", 0.8999, 0.66, 0.5718], ["O", 0.4943, 0.6172, 0.8613], ["O", 0.2169, 0.2419, 0.7968], ["O", 0.6241, 0.4791, 0.7401], ["O", 0.2066, 0.0624, 0.9622], ["O", 0.1003, 0.603, 0.6956], ["O", 0.3086, 0.3751, 0.6856], ["O", 0.2108, 0.7067, 0.4774], ["O", 0.8696, 0.3869, 0.9866], ["O", 0.3429, 0.4452, 0.7754], ["Zr", 0.8551, 0.7923, 0.9109], ["Zr", 0.3228, 0.2759, 0.7396], ["La", 0.0059, 0.0583, 0.9256], ["O", 0.1534, 0.2654, 0.5663], ["O", 0.0316, 0.8374, 0.6112], ["O", 0.8449, 0.2309, 0.8924], ["Zr", 0.9702, 0.5798, 0.8099], ["O", 0.8125, 0.4912, 0.8253], ["La", 0.0653, 0.8308, 0.5298], ["O", 0.3501, 0.9681, 0.6315], ["O", 0.1187, 0.8893, 0.6929], ["O", 0.1825, 0.9866, 0.5617], ["O", 0.8064, 0.4313, 0.68], ["O", 0.9285, 0.9233, 0.875], ["O", 0.018, 0.7538, 0.7824], ["O", 0.2572, 0.4644, 0.6048], ["La", 0.872, 0.2409, 0.6312], ["La", 0.5899, 0.464, 0.8154], ["O", 0.0796, 0.1288, 0.6406], ["O", 0.9598, 0.6676, 0.8705], ["Zr", 0.1945, 0.7966, 0.8057], ["O", 0.6382, 0.3983, 0.8871], ["O", 0.4099, 0.9798, 0.7962], ["O", 0.7006, 0.7318, 0.48], ["O", 0.6595, 0.7756, 0.5631], ["La", 0.4819, 0.4286, 0.6117], ["O", 0.8713, 0.7077, 0.664], ["Zr", 0.2652, 0.0869, 0.829], ["O", 0.0398, 0.3825, 0.6534], ["Zr", 0.508, 0.1022, 0.6308], ["O", 0.2227, 0.2144, 0.4784], ["O", 0.7422, 0.1726, 0.4749], ["O", 0.8827, 0.3525, 0.4509], ["Zr", 0.2143, 0.4259, 0.8239], ["O", 0.7924, 0.9477, 0.9538], ["O", 0.4423, 0.327, 0.5437], ["La", 0.2742, 0.5264, 0.5237], ["O", 0.0634, 0.4512, 0.773], ["O", 0.5164, 0.539, 0.4798], ["O", 0.2837, 0.4766, 0.9575], ["O", 0.0235, 0.0289, 0.4797], ["O", 0.4273, 0.155, 0.8549], ["Zr", 0.1986, 0.3003, 0.6283], ["O", 0.3634, 0.886, 0.9844], ["La", 0.3374, 0.1394, 0.5387], ["Zr", 0.1582, 0.9674, 0.6258], ["O", 0.6863, 0.8826, 0.6381], ["O", 0.5012, 0.7323, 0.9468], ["O", 0.6608, 0.7642, 0.7227], ["O", 0.6144, 0.2552, 0.6405], ["O", 0.1727, 0.6703, 0.5608], ["O", 0.5376, 0.0214, 0.6883], ["O", 0.0501, 0.2662, 0.9548], ["O", 0.3652, 0.7503, 0.6753], ["La", 0.851, 0.457, 0.9055], ["O", 0.8637, 0.9268, 0.5548], ["O", 0.6731, 0.2532, 0.8103], ["O", 0.3689, 0.8709, 0.4478], ["O", 0.9312, 0.0783, 0.7957], ["O", 0.0367, 0.8301, 0.9482], ["O", 0.9145, 0.2816, 0.7373], ["La", 0.155, 0.6685, 0.9034], ["O", 0.4579, 0.6197, 0.5633], ["O", 0.8482, 0.238, 0.5606], ["O", 0.2625, 0.8268, 0.8654], ["O", 0.6339, 0.12, 0.9803], ["O", 0.3646, 0.3842, 0.4474], ["O", 0.0399, 0.4235, 0.8566], ["La", 0.6403, 0.1869, 0.8967], ["Zr", 0.7088, 0.936, 0.701], ["La", 0.6477, 0.272, 0.5335], ["O", 0.3101, 0.7491, 0.7622], ["La", 0.3196, 0.5866, 0.7134], ["O", 0.1583, 0.1311, 0.878], ["Zr", 0.9899, 0.7555, 0.7127], ["La", 0.0206, 0.0766, 0.7278], ["O", 0.6944, 0.5265, 0.9609], ["La", 0.0132, 0.2306, 0.5123], ["La", 0.5074, 0.8168, 0.8726]]}, "definitions": "The barrier for holes is the channel's valence edge less the insulator's, and that for electrons is the insulator's conduction edge less the channel's. By our own rule, the glass's valence edge passes over one filled level for every 20 anions, which in oxides usually puts it 0.2 to 0.7 eV under the highest, and with nitrogen can put it further. Its conduction edge passes over up to as many empty levels that are spread over fewer than ten atoms.", "run_times": ["r²SCAN and HSE06 on the channel's crystal in our DFT code (8 atoms): 26 s on 16 vCPUs (Intel Xeon).", "melt, quench and vibrations of the glass with PET-MAD, 6 runs (100 atoms): 2,197 to 2,716 s each on 4 vCPUs (AMD EPYC).", "r²SCAN relaxation of the glass in our DFT code, 6 runs (100 atoms): 167 to 1,066 s each on 16 vCPUs (AMD EPYC, Intel Xeon).", "levels of the glass in our DFT code, once with HSE06 and twice with dielectric-dependent PBE0, 6 runs (100 atoms): 274 to 711 s each on 16 vCPUs (AMD EPYC, Intel Xeon).", "melt and quench of the insulator on the channel with PET-MAD, 10 runs (212 atoms): 546 to 983 s each on 16 vCPUs (AMD EPYC, Intel Xeon).", "r²SCAN relaxation of the stack in our DFT code, 10 runs (212 atoms): 111 to 246 s each on 16 vCPUs (AMD EPYC, Intel Xeon)."]}